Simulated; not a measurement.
{"formula": "Cu3Au", "space_group": "Pm-3m", "property": "the elastic constants, and the bulk, shear and Young's moduli", "method": {"name": "small strains, starting from the crystal as relaxed in BEEF-vdW", "program": "VASP 6.6.1", "run_in": "BEEF-vdW", "as_run": ["VASP strained the relaxed crystal, in BEEF-vdW."], "in_general": "The cell is strained slightly along each independent direction, its atoms are relaxed, and the elastic constants are read from the stresses, in the ground state's own method and magnetic order. The moduli are Hill's means for a dense polycrystal at 0 K. They say how a perfect crystal gives at first, and nothing of when it yields or breaks. Our DFT code, VASP or ABINIT gives the forces and stresses, and our own scripts fit the constants to them. Outside our DFT code they also relax the atoms, and they correct VASP's stress for its cutoff.", "caveats": ["It also exists as a random alloy. This is the ordered form, which has the same cubic axes."]}, "notes": ["VASP strained the relaxed crystal, in BEEF-vdW."], "values": {"bulk_modulus_in_GPa": 123, "shear_modulus_in_GPa": 39, "Young's_modulus_in_GPa": 107}, "structure": {"cell": {"a": 3.823}, "sites": [["Cu", "3c", 0, 0.5, 0.5], ["Au", "1a", 0, 0, 0]], "relaxed_in": "BEEF-vdW", "starting_structure": "a measured one from the Crystallography Open Database"}, "notes_on_the_results": {"notes": ["Elastic constants in GPa (atoms relaxed under strains of about 2%): C₁₁ = 152, C₁₂ = 108, C₄₄ = 58.8.", "A polycrystal, by Hill's mean: bulk modulus 123 GPa, shear modulus 39.5 GPa, Young's modulus 107 GPa, Poisson's ratio 0.35."]}, "run_times": {"this_calculation": ["The learned potential PET-OMat, finite-difference Hessian to precondition DFT's relaxation, 2 runs (4 atoms): 1 s each on 4 vCPUs (AMD EPYC).", "VASP, BEEF-vdW relaxation in a fixed cell for the elastic constants, 2 runs (4 atoms, 19×19×19 k-mesh, 1 step): 3.0 to 4.7 min each on 16 vCPUs.", "Together these used 2.1 vCPU-hours."]}}